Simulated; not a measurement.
{"step": "CH3CNCH3* → CH3NCCH2* + H*", "face": "ScSi(010)", "about": "Part of a network of reactions for the thermal atomic layer deposition of ScSi on itself. The slab was cut from the crystal at rev-vdW-DF2's lattice (a = 3.975, b = 9.870, c = 3.658 Å), and is 7.6 Å thick, with its lowest 50% of atoms held and Sc and Si outermost. In rev-vdW-DF2 it had the lowest surface energy of 26 endings of 9 low-index faces that aren't polar, each in its smallest cell, at chemical potentials midway between those of the film's equilibria with its two neighbouring solids. In rev-vdW-DF2's tests of this slab with Cl, CO and an adatom, a finer k-mesh than the energies' moved an energy of adsorption by up to 0.01 eV (0.6%), a wider cell (where the site was the same) by 0.007 eV (0.3%), and more held layers by 0.02 eV (1.1%), where the percentages are of those energies' mean size. Its low work function can bring the program's warning of density in the vacuum, but 7.5 Å more vacuum moved the energies of HN(CH₃)₂, CH₃ and Br by at most 0.001 eV (0.1% of their binding).", "method": "Plane-wave PAW DFT in our DFT code. rev-vdW-DF2 made the structures and vibrations, from starts that learned potentials proposed, and r²SCAN+rVV10, optB88-vdW and RPBE are single points on those structures. optB88-vdW is close kin to rev-vdW-DF2, so their agreement shows little, and RPBE has no dispersion, so it binds large fragments too weakly. A star marks what is adsorbed. Each fragment is alone in its cell on a clean face, where a film that grows is crowded and rough. Energies are electronic, with no zero-point energy unless they say so. The slab is Sc32Si32, with its lowest 32 atoms held, in a cell of 1.16 nm² by 25 Å, with a dipole correction. Its k-mesh is 2×2 shifted for structures and 3×3 for energies, which are extrapolated from a Gaussian smearing of 0.2 eV. Each energy had a search for lower electronic states. rev-vdW-DF2's also tested for a magnet, and the other methods have spin only where it found one. Wavenumbers are with the slab held still, so by the reduced mass the stretch of a bond to one of its atoms is too low, by up to about half where that atom is much the lighter. Reactants and products are each at their lowest found, and apart, from runs that aren't among those timed here. Atoms count as bonded within 1.22 times the sum of their covalent radii plus 0.1 Å, and hollows of different stacking aren't told apart.", "search": "The learned potential PET-MAD began 18 scans and 40 guesses with the bonds half made, and refined the lowest, which it also tried at 24 other places. Another learned potential climbed from 32 copies of the lowest tops. DFT tried 3 of the lowest paths, and a lower one may exist. Moves between sites and conformers are taken to be faster than the step. One calculator jumped between all these structures, which is the likely cause of any warning on its trajectory's energy.", "known_errors": ["Against 15 barriers of small molecules on Ru, Rh, Ir and NiAl, derived from measurements (three are those of functionals that match molecular beams, one of them RPBE), the mean absolute error was 0.41 eV (46% of the mean size) in rev-vdW-DF2, 0.50 (55%) in r²SCAN+rVV10, 0.35 (39%) in optB88-vdW and 0.16 (18%) in RPBE. On average rev-vdW-DF2 put the 7 from the gas 0.56 eV (77%) too low, the 5 splittings on the surface 0.29 eV (31%) too low and the 3 recombinations 0.28 eV (22%) too high. In rev-vdW-DF2, 29 differences between them of over 0.2 eV (0.87 on average) were 58% off, and 86% had the right sign. So rev-vdW-DF2 missed our pass mark (0.2 eV and 25%, with differences under 50% off and 85% right in sign). RPBE met it. Trends between faces are barely tested. No measured case had a halogen, a precursor or a large ligand, or was on Mo or a silicide.", "A random 162 steps were searched again on PET-MAD alone, about three times as hard and from another seed. In rev-vdW-DF2 its top was over 0.1 eV lower (about 14% of a typical barrier) in 24, and that much higher in 11. Only 10 of the lower ones were converged saddles that lead to the products, and those were at most 0.5 eV lower.", "As a test of the program alone, VASP made r²SCAN+rVV10 single points on the same structures for 1099 steps of smaller fragments without spin. Its barriers differed from our DFT code's by a mean 0.004 eV (0.6% of their mean size), and by at most 0.03."], "outcome": "The top is a saddle that was converged on DFT's forces, with a negative curvature along its mode. DFT relaxations from its two sides gave the structures before and after it. Those could stop at 0.05 eV/Å, so either may be a shelf and no true minimum.", "top_above_the_reactants_eV": {"rev-vdW-DF2": 0.74, "r²SCAN+rVV10": 0.8, "optB88-vdW": 0.76, "RPBE": 1.14, "range": "0.40 eV, 47% of their mean size (0.06 eV without RPBE)"}, "reaction_energy_eV": {"rev-vdW-DF2": -0.31, "r²SCAN+rVV10": -0.33, "optB88-vdW": -0.32, "RPBE": 0.05, "range": "0.38 eV, 150% of their mean size (0.02 eV without RPBE)", "signs": "differ, but only by RPBE's"}, "rates": {"about": "By transition-state theory, at kT/h over the highest in free energy of the top and the two sides, with no tunnelling, diffusion or count of equivalent paths. Where two fragments meet, a constant is per site, and is to be multiplied by both coverages. The adsorbate's atoms vibrate harmonically on a rigid slab, with imaginary modes and those under 50 cm⁻¹ raised to that, which understates the entropy of what is loosely bound.", "°C": [200, 300, 400], "forward": {"rev-vdW-DF2_zero_point_change_to_the_top_eV": -0.17, "rev-vdW-DF2_prefactor_over_the_top_at_300_°C_per_s": "4.0e+11", "log10_rate_constant_per_s": {"rev-vdW-DF2": [5.6, 6.7, 7.4], "r²SCAN+rVV10": [5.0, 6.1, 7.0], "optB88-vdW": [5.4, 6.5, 7.3], "RPBE": [1.3, 3.1, 4.4], "range": [4.3, 3.6, 3.0], "range_without_RPBE": [0.6, 0.6, 0.4]}}, "backward": {"rev-vdW-DF2_zero_point_change_to_the_top_eV": -0.01, "rev-vdW-DF2_prefactor_over_the_top_at_300_°C_per_s": "8.0e+12", "log10_rate_constant_per_s": {"rev-vdW-DF2": [1.8, 3.8, 5.1], "r²SCAN+rVV10": [1.0, 3.1, 4.6], "optB88-vdW": [1.5, 3.5, 5.0], "RPBE": [1.3, 3.4, 4.8], "range": [0.8, 0.7, 0.5], "range_without_RPBE": [0.8, 0.7, 0.5]}}}, "in_rev-vdW-DF2": {"apart": {"CH3CNCH3*": "C to 1 Sc; C to 2 Sc; N to 1 Sc", "CH3NCCH2*": "C to 2 Sc; C to 4 Sc and 1 Si; N to 2 Sc", "H*": "H to 2 Sc"}, "along_the_path": {"before": {"eV_against_the_top_on_the_structures_mesh": -0.58, "parting_C1–H2_Å": 1.13, "bonded": "C to 2 Sc and 1 Si; N to 2 Sc"}, "top": {"eV_against_the_top_on_the_structures_mesh": 0.0, "parting_C1–H2_Å": 1.71, "bonded": "C to 1 Sc; H to 1 Sc (×2); C to 4 Sc and 1 Si; N to 2 Sc"}, "after": {"eV_against_the_top_on_the_structures_mesh": -0.95, "parting_C1–H2_Å": 3.78, "bonded": "C to 2 Sc; H to 2 Sc; C to 3 Sc and 1 Si; N to 2 Sc"}}, "at_the_top": {"bonds_to_the_slab_Å": {"C1–Sc(s)": [2.55], "H2–Sc(s)": [1.96], "H4–Sc(s)": [2.3], "C5–Si(s)": [1.91], "C5–Sc(s)": [2.71, 2.77, 2.81, 2.82], "N6–Sc(s)": [2.25, 2.29]}, "own_bonds_Å": {"C1–C5": 1.43, "C5–N6": 1.42, "N6–C7": 1.46}, "bader_charge_e": -2.0, "bader_charges_e": {"C1": -0.18, "C5": -0.57, "N6": -1.2, "C7": 0.32}, "work_function_eV": {"clean": 2.93, "with_it": 3.05}, "d_band_centre_of_the_bonded_atoms_when_clean_eV": 1.38, "largest_move_of_a_slab_atom_Å": 0.41, "wavenumbers_cm-1": "860i 102 129 169 221 230 255 319 348 397 519 601 779 860 994 1061 1084 1115 1158 1238 1306 1389 1406 1431 1454 2819 2862 2910 2984 3072", "structure_Å": "C1 0.00 0.00 1.94; H2 0.67 1.56 2.08; H3 0.05 -0.12 3.02; H4 -0.96 0.45 1.62; C5 0.68 -0.92 1.09; N6 1.75 -1.76 1.53; C7 1.91 -1.96 2.97; H8 2.18 -1.02 3.50; H9 0.99 -2.35 3.44; H10 2.72 -2.68 3.13; Sc(s) 0.56 1.71 0.14; Sc(s) -1.88 -0.94 0.04; Si(s) 0.71 -0.85 -0.82; Sc(s) 3.32 -1.00 0.10; Sc(s) 1.05 -3.42 0.11"}}, "run_times": ["a search for a fragment's poses with the learned potential PET-MAD (74 atoms): 506 s on 16 vCPUs (AMD EPYC).", "a search for a step's saddles with the learned potential PET-MAD (74 atoms): 895 s on 16 vCPUs (Intel Xeon).", "rev-vdW-DF2 search for a saddle and its ends in our DFT code, with the learned potential PET-MAD choosing the steps (74 atoms): 495 s on 16 vCPUs (AMD EPYC).", "rev-vdW-DF2 relaxation of a slab in our DFT code (64 atoms): 66 s on 16 vCPUs (Intel Xeon).", "rev-vdW-DF2 single point on a slab in our DFT code, with a search for lower electronic states, 3 runs (64 to 74 atoms): 26 to 256 s each on 16 vCPUs (AMD EPYC, Intel Xeon).", "r²SCAN+rVV10 single point on a slab in our DFT code, with a search for lower electronic states, 2 runs (64 to 74 atoms): 99 to 145 s each on 16 vCPUs (AMD EPYC).", "optB88-vdW single point on a slab in our DFT code, with a search for lower electronic states, 2 runs (64 to 74 atoms): 34 to 43 s each on 16 vCPUs (AMD EPYC).", "RPBE single point on a slab in our DFT code, with a search for lower electronic states, 2 runs (64 to 74 atoms): 48 to 64 s each on 16 vCPUs (Intel Xeon).", "searches for saddles and their ends with a learned potential, and not DFT (74 atoms): 13 s on one shared H100.", "rev-vdW-DF2 force constants of an adsorbate by finite differences in our DFT code, 2 runs (74 atoms): 365 to 368 s each on 16 vCPUs (AMD EPYC)."]}